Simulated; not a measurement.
{"formula": "Sr2AuZn4Ge3", "space_group": "P-4m2", "property": "plasma frequency and Fermi velocity", "method": {"name": "r²SCAN", "program": "The DFT code and BoltzTraP2 26.3.1", "known_error": "In our tests on 28 metals, its plasma frequencies missed the measured ones by 13% in the median and were mostly too high, most of all in the magnets Fe and FeSn, at 1.7 and 2.6 times the measured."}, "notes": ["BoltzTraP2 interpolated the bands from 1650 irreducible k-points. The sums over the Fermi surface are at 300 K, without spin–orbit coupling. The plasma frequency is Drude's, unscreened. All electrons are taken to have one mean free path λ, which isn't calculated. Correlations that make electrons heavier are left out."], "structure": {"cell": {"a": 4.331, "c": 10.772}, "sites": [["Sr", "2g", 0, 0.5, 0.2512], ["Au", "1a", 0, 0, 0], ["Zn", "1c", 0.5, 0.5, 0.5], ["Zn", "1d", 0, 0, 0.5], ["Zn", "2g", 0, 0.5, 0.8657], ["Ge", "1b", 0.5, 0.5, 0], ["Ge", "2g", 0, 0.5, 0.6336]], "relaxed_in": "r²SCAN", "starting_structure": "a calculated one from the Alexandria database"}, "values": {"plasma_frequency_eV": 4.38, "rms_fermi_velocity_1e5_m_per_s": 7.3, "resistivity_times_mean_free_path_1e-16_ohm_m2": 19.9, "lowest_plasma_frequency_eV": 2.77, "highest_plasma_frequency_eV": 5.0, "resistivity_times_mean_free_path_along_best_axis_1e-16_ohm_m2": 15.4, "resistivity_times_mean_free_path_along_worst_axis_1e-16_ohm_m2": 48.7}, "ground_state": {"method": "r²SCAN", "program": "dft", "energy_above_hull_meV_per_atom": 24, "magnetic_order": "none"}, "notes_on_the_results": {"notes": ["The plasma frequency is 5.00 eV in the ab plane and 2.77 along c, with a root mean square of 4.38. On their own k-mesh, these sums have 0.28 states per eV and atom at the Fermi level.", "The resistivity times λ is 15.4 × 10⁻¹⁶ Ω m² in the ab plane and 48.7 along c, with a harmonic mean of 19.9."]}, "run_times": {"this_property": ["r²SCAN single point with band energies (10 atoms, 256 k-points, bands at 50 k-points): 26 s on 4 vCPUs (AMD EPYC).", "r²SCAN single point with band energies, 8 runs (10 atoms, 256 k-points): from 16 s (bands at 105 k-points) to 53 s (bands at 1,650 k-points) on 16 vCPUs (AMD EPYC), summing to 4.2 min.", "BoltzTraP2, band interpolation and Boltzmann transport, 5 runs (10 atoms): from 8 s (4 bands, 50 irreducible k-points) to 30 s (5 bands, 1,650 irreducible k-points) on 4 vCPUs (AMD EPYC), summing to 74 s.", "Together these used 74 vCPU-minutes."]}}